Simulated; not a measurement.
{"formula": "NiPt3", "space_group": "C2/m", "property": "plasma frequency and Fermi velocity", "method": {"name": "r²SCAN", "program": "The DFT code and BoltzTraP2 26.3.1", "known_error": "In our tests on 28 metals, its plasma frequencies missed the measured ones by 13% in the median and were mostly too high, most of all in the magnets Fe and FeSn, at 1.7 and 2.6 times the measured."}, "notes": ["BoltzTraP2 interpolated the bands from 7082 irreducible k-points. The sums over the Fermi surface are at 300 K, without spin–orbit coupling. The plasma frequency is Drude's, unscreened. All electrons are taken to have one mean free path λ, which isn't calculated. Correlations that make electrons heavier are left out.", "These are the figures of the magnetic order that is given, and can change much with that order.", "The remaining notes are on the crystal's structure and ground state.", "r²SCAN can give a metal moments that are too large, or that the real one lacks, and can choose the wrong order."], "values": {"plasma_frequency_eV": 6.06, "rms_fermi_velocity_1e5_m_per_s": 4.86, "resistivity_times_mean_free_path_1e-16_ohm_m2": 7.62, "lowest_plasma_frequency_eV": 4.39, "highest_plasma_frequency_eV": 7.43, "resistivity_times_mean_free_path_along_best_axis_1e-16_ohm_m2": 5.2, "resistivity_times_mean_free_path_along_worst_axis_1e-16_ohm_m2": 13.0, "spin_polarisation_of_current_percent": 9}, "structure": {"cell": {"a": 9.074, "b": 2.738, "c": 4.728, "beta": 101.22}, "sites": [["Ni", "2a", 0, 0, 0], ["Pt", "2d", 0, 0.5, 0.5], ["Pt", "4i", 0.2587, 0, 0.7576]], "relaxed_in": "r²SCAN", "starting_structure": "a calculated one from the Alexandria database"}, "ground_state": {"method": "r²SCAN", "program": "dft", "energy_above_hull_meV_per_atom": 22, "magnetic_order": "ferromagnetic"}, "notes_on_the_results": {"notes": ["The plasma frequency is 7.43 eV along b, 5.97 at 2° from c and 4.39 at 2° from the normal to the bc plane, with a root mean square of 6.06.", "The resistivity times λ is 5.20 × 10⁻¹⁶ Ω m² along b, 8.03 along c and 13.0 normal to the bc plane, with a harmonic mean of 7.62.", "The mean plasma frequency is 4.46 eV for the majority spin and 4.09 eV for the minority spin, which add in squares. In these sums the two spins have 0.32 and 0.54 states per eV and atom, with root-mean-square velocities of 5.90 and 4.14 × 10⁵ m/s. With one relaxation time, the current's spin polarisation is 9%, in favour of the majority spin.", "The remaining notes are on the crystal's structure and ground state.", "Another structure of this formula, one built by analogy with a form of CoPt₃, in space group R-3m, lies 19 meV per atom below the crystal."]}, "run_times": {"this_property": ["r²SCAN single point with band energies, 19 runs (4 atoms, 4,320 k-points, spin-polarised): from 21 s (bands at 644 k-points) to 38 s (bands at 787 k-points) on 16 vCPUs (AMD EPYC), summing to 9.4 min.", "BoltzTraP2, band interpolation and Boltzmann transport, 3 runs (4 atoms): from 28 s (16 bands, 338 irreducible k-points) to 51 s (18 bands, 2,577 irreducible k-points) on 4 vCPUs (Intel Xeon), summing to 1.9 min.", "BoltzTraP2, band interpolation and Boltzmann transport (4 atoms, 18 bands, 7,082 irreducible k-points): 3.6 min on 32 vCPUs (AMD EPYC).", "Together these used 4.5 vCPU-hours."]}}